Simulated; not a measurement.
{"material": "LaZn₄ on ZnO(0001)", "family": "contacts to zinc oxide and gallium oxide", "design": {"semiconductor": "ZnO", "face": "(0001)", "contact": "LaZn4"}, "name": "LaZn₄ on ZnO(0001)", "semiconductor": "ZnO", "semiconductor_face": "(0001)", "contact": "LaZn4", "contact_structure": "relaxed from COD 2018489", "contact_space_group": "Cmcm", "spin": "none, so any magnetic order is left out", "terminating_element": null, "segregated_element": null, "method": "Periodic cells of alternating semiconductor and contact, each with two interfaces and its own orientation of the contact, which takes the strain. The learned potential PET-MAD chose each cell's endings and arrangement. Our DFT code then relaxed all but the semiconductor's middle in r²SCAN (PAW, 480 eV). A barrier joins r²SCAN's Fermi level to the bulk's HSE06 band edges through the electrostatic potential in that middle, with spin–orbit coupling in the valence edge. It is the named face's, and the interface energy is the mean of that face's and the opposite one's. The interface energy is against the bulk semiconductor and the strained contact, whose strain energy is the learned potential's, at the chemical potentials given, which are in the middle of any range that is left free, and against the pure element for any added atoms. That with no reservoir has each cell at the potentials that favour it least, of those that the two crystals allow. A relaxation has settled once its forces are under 0.12 eV/Å and the next step promises under 0.03 eV, or once they are under 0.35 eV/Å and two steps have gained under 0.03 eV.", "check_against_measurements": {"summary": "This method failed its comparison with measurements on such contacts. Against published electron barriers of 28 contacts on ZnO and β-Ga₂O₃, it was 0.57 eV off (root mean square), and 0.28 eV too low on average. The difference between two contacts was 0.75 eV off, which is worse than the 0.25 eV of predicting none, as it makes barriers vary with the metal far more than measured ones do. Compounds and interface energies are unchecked. That comparison came before the search was made to favour stoichiometric faces, and a rerun of most of its cases was still worse than predicting none. The calculated gaps of ZnO and β-Ga₂O₃ are only 2.50 and 4.19 eV, against a measured 3.35 (as quoted in Allen's thesis, University of Canterbury, 2008) and 4.88 (as quoted by Mock et al., Physical Review B 96, 245205, 2017), so hole barriers are probably too low. So these values are this method's, and aren't known to be a real contact's.", "properties": {}}, "notes": ["on this polar face the barrier is rough, as the potential's slope in the semiconductor's middle is followed in a straight line to the face", "every interface is clean and at 0 K; the search lets the outer 3 to 4 Å of each crystal mix, which for a reactive metal can take up most or all of the contact, as that may be only 11 Å thick", "the search is short and can miss the lowest arrangement, and the barriers have no image lowering or band bending", "the k-mesh is shifted to leave out the zone's centre, so states at a band's very edge aren't sampled; a negative barrier means that the Fermi level lies in the band, and its size is rough", "VASP supplied the band edges' small steps from the k-mesh to the true extrema, and the spin–orbit shift", "in choosing the cells, any more or less O than a stoichiometric face has was priced at whichever end of the semiconductor's range of chemical potentials favours it least", "the search could add or remove outer atoms, so the element that meets the contact needn't be the one that usually ends this face"], "caution": "Some of these results are doubtful; see the notes after them.", "electron_barrier_eV": -0.9, "hole_barrier_eV": 3.4, "hse06_band_gap_eV": 2.5, "interface_energy_J_per_m2": -2.12, "interface_energy_with_no_reservoir_J_per_m2": -0.83, "values_are": "means over the cells", "cells_without_a_result": 0, "barrier_standard_error_eV": 0.27, "barrier_standard_error_is": "from the 0.27 eV by which such a contact's cells usually scatter", "chemical_potentials_against_the_elements_eV": {"Zn": -0.23, "O": -3.04, "La": -0.94}, "cells": [{"contact_face": "(010)", "contact_strains_percent": [3.1, -7.0], "area_angstrom2": 36.3, "formula": "La9O36Zn47", "electron_barrier_eV": -0.9, "hole_barrier_eV": 3.4, "interface_energy_J_per_m2": -2.12, "rough_electron_barrier_at_the_opposite_face_eV": 0.02, "depth_of_the_deepest_atom_whose_bonding_differs_from_the_bulks_angstrom": 5.1, "k_mesh": [6, 4, 1], "largest_force_eV_per_angstrom": 0.115, "relaxation_settled": true, "thickest_mixed_layer_angstrom": 2.2, "contact_atoms": 25, "contact_atoms_over_3.6_angstrom_from_the_semiconductors": 13, "structure_from_the_learned_potential": {"lattice_angstrom": [[0.0, 5.61, 0.0], [-6.478, 0.0, 0.0], [-0.792, -0.266, 36.966]], "species": ["Zn", "Zn", "Zn", "Zn", "Zn", "Zn", "La", "La", "O", "O", "O", "O", "La", "Zn", "Zn", "Zn", "O", "O", "O", "O", "Zn", "Zn", "Zn", "Zn", "O", "O", "O", "O", "Zn", "Zn", "Zn", "Zn", "O", "O", "O", "O", "Zn", "Zn", "Zn", "Zn", "O", "O", "O", "O", "Zn", "Zn", "Zn", "Zn", "O", "O", "O", "O", "Zn", "Zn", "Zn", "Zn", "O", "O", "O", "O", "Zn", "Zn", "Zn", "Zn", "Zn", "Zn", "Zn", "O", "O", "O", "Zn", "O", "La", "La", "O", "O", "O", "La", "O", "La", "Zn", "Zn", "Zn", "Zn", "Zn", "Zn", "Zn", "Zn", "La", "La", "Zn", "Zn"], "cartesian_positions_angstrom": [[-4.212, 0.645, -15.961], [-4.202, 3.454, -15.942], [-1.528, 3.38, -15.735], [-1.501, 0.696, -15.713], [-6.013, 1.97, -14.864], [-2.967, 4.902, -14.354], [-6.24, 4.57, -13.182], [-3.082, 2.15, -12.916], [-5.392, 2.376, -12.831], [-1.347, 3.486, -11.792], [-5.752, 5.365, -11.086], [-2.244, 0.968, -10.889], [-0.032, 1.869, -10.647], [-2.078, 4.673, -10.374], [-4.534, 4.389, -10.022], [-3.294, 2.262, -9.836], [-1.611, 4.66, -8.376], [0.002, 1.888, -8.238], [-4.869, 4.675, -8.12], [-3.23, 1.857, -7.986], [-0.037, 5.615, -7.569], [-3.192, 5.554, -7.498], [-1.568, 2.857, -7.495], [-4.911, 2.797, -7.429], [-3.23, -0.012, -5.547], [-4.868, 2.804, -5.497], [-0.012, 0.002, -5.602], [-1.607, 2.818, -5.553], [-4.87, 4.691, -4.899], [-0.011, 1.851, -4.887], [-1.61, 4.679, -4.884], [-3.228, 1.866, -4.904], [-4.858, 4.675, -2.929], [0.0, 1.87, -2.929], [-1.619, 4.675, -2.929], [-3.239, 1.87, -2.929], [-3.239, 0.0, -2.296], [-4.858, 2.805, -2.296], [0.0, 0.0, -2.296], [-1.619, 2.805, -2.296], [-3.239, 0.0, -0.316], [-4.858, 2.805, -0.316], [0.0, 0.0, -0.316], [-1.619, 2.805, -0.316], [-4.858, 4.675, 0.316], [0.0, 1.87, 0.316], [-1.619, 4.675, 0.316], [-3.239, 1.87, 0.316], [-4.858, 4.675, 2.296], [0.0, 1.87, 2.296], [-1.619, 4.675, 2.296], [-3.239, 1.87, 2.296], [-3.239, 0.0, 2.929], [-4.858, 2.805, 2.929], [0.0, 0.0, 2.929], [-1.619, 2.805, 2.929], [-3.231, 0.028, 4.93], [-4.883, 2.811, 4.904], [0.042, -0.004, 4.974], [-1.664, 2.78, 4.939], [-4.805, 4.641, 5.505], [-0.024, 1.901, 5.542], [-1.612, 4.654, 5.43], [-3.292, 1.935, 5.675], [-3.151, 0.38, 7.553], [-1.576, 2.91, 8.328], [-6.316, 5.529, 7.671], [-4.642, 4.573, 7.678], [-6.381, 1.85, 7.553], [-1.597, 4.81, 7.466], [-4.518, 2.509, 8.054], [-4.712, 2.48, 10.021], [-3.494, 4.33, 10.558], [-0.248, 1.621, 10.836], [-1.97, 0.181, 11.729], [-5.188, -0.128, 11.747], [-2.114, 3.002, 11.947], [-3.582, 1.476, 12.997], [-5.778, 2.458, 12.797], [-0.511, 4.445, 13.05], [-0.133, 1.717, 14.484], [-3.505, 4.436, 15.124], [-1.631, 0.33, 15.865], [-5.348, 0.264, 15.999], [-1.564, 3.123, 15.971], [-5.394, 3.169, 16.156], [-3.468, 1.75, 16.916], [-0.334, 4.612, 17.625], [-3.475, 4.581, 18.436], [-0.364, 1.777, 18.782], [-3.58, 1.775, 19.492], [-0.491, 4.562, 20.194]]}, "structure_relaxed_in_r2scan": {"lattice_angstrom": [[0.0, 5.61, 0.0], [-6.478, 0.0, 0.0], [-0.742, -0.225, 37.002]], "species": ["Zn", "Zn", "Zn", "Zn", "Zn", "Zn", "La", "La", "O", "O", "O", "O", "La", "Zn", "Zn", "Zn", "O", "O", "O", "O", "Zn", "Zn", "Zn", "Zn", "O", "O", "O", "O", "Zn", "Zn", "Zn", "Zn", "O", "O", "O", "O", "Zn", "Zn", "Zn", "Zn", "O", "O", "O", "O", "Zn", "Zn", "Zn", "Zn", "O", "O", "O", "O", "Zn", "Zn", "Zn", "Zn", "O", "O", "O", "O", "Zn", "Zn", "Zn", "Zn", "Zn", "Zn", "Zn", "O", "O", "O", "Zn", "O", "La", "La", "O", "O", "O", "La", "O", "La", "Zn", "Zn", "Zn", "Zn", "Zn", "Zn", "Zn", "Zn", "La", "La", "Zn", "Zn"], "cartesian_positions_angstrom": [[-4.185, 0.622, -15.877], [-4.181, 3.428, -15.904], [-1.528, 3.388, -15.739], [-1.499, 0.622, -15.706], [-6.046, 1.963, -14.862], [-2.93, 4.856, -14.3], [-6.254, 4.576, -13.202], [-3.15, 2.094, -12.92], [-5.46, 2.347, -12.834], [-1.404, 3.507, -11.771], [-5.819, 5.335, -11.036], [-2.25, 0.969, -10.861], [-0.065, 1.879, -10.663], [-2.035, 4.699, -10.361], [-4.519, 4.396, -10.037], [-3.382, 2.244, -9.867], [-1.594, 4.669, -8.348], [0.018, 1.906, -8.222], [-4.848, 4.695, -8.089], [-3.203, 1.876, -7.978], [-0.018, 5.635, -7.586], [-3.178, 5.575, -7.518], [-1.556, 2.861, -7.5], [-4.882, 2.812, -7.452], [-3.223, -0.007, -5.541], [-4.864, 2.808, -5.497], [-0.007, 0.009, -5.591], [-1.602, 2.823, -5.539], [-4.864, 4.696, -4.914], [-0.003, 1.858, -4.898], [-1.603, 4.687, -4.895], [-3.225, 1.871, -4.917], [-4.858, 4.675, -2.929], [0.0, 1.87, -2.929], [-1.619, 4.675, -2.929], [-3.239, 1.87, -2.929], [-3.239, 0.0, -2.296], [-4.858, 2.805, -2.296], [0.0, 0.0, -2.296], [-1.619, 2.805, -2.296], [-3.239, 0.0, -0.316], [-4.858, 2.805, -0.316], [0.0, 0.0, -0.316], [-1.619, 2.805, -0.316], [-4.858, 4.675, 0.316], [0.0, 1.87, 0.316], [-1.619, 4.675, 0.316], [-3.239, 1.87, 0.316], [-4.858, 4.675, 2.296], [0.0, 1.87, 2.296], [-1.619, 4.675, 2.296], [-3.239, 1.87, 2.296], [-3.239, 0.0, 2.929], [-4.858, 2.805, 2.929], [0.0, 0.0, 2.929], [-1.619, 2.805, 2.929], [-3.221, 0.02, 4.903], [-4.885, 2.822, 4.893], [0.052, -0.006, 4.949], [-1.67, 2.778, 4.923], [-4.796, 4.651, 5.532], [-0.024, 1.899, 5.55], [-1.6, 4.654, 5.447], [-3.307, 1.918, 5.633], [-3.142, 0.425, 7.548], [-1.558, 2.91, 8.339], [-6.332, 5.534, 7.713], [-4.63, 4.615, 7.65], [-6.384, 1.856, 7.525], [-1.616, 4.813, 7.456], [-4.521, 2.529, 8.043], [-4.752, 2.48, 9.986], [-3.512, 4.297, 10.604], [-0.273, 1.617, 10.887], [-1.986, 0.166, 11.761], [-5.216, -0.143, 11.741], [-2.126, 2.978, 11.974], [-3.59, 1.46, 13.042], [-5.782, 2.429, 12.846], [-0.499, 4.441, 13.085], [-0.176, 1.723, 14.543], [-3.508, 4.441, 15.149], [-1.639, 0.323, 15.936], [-5.386, 0.233, 16.028], [-1.59, 3.116, 16.025], [-5.424, 3.161, 16.202], [-3.495, 1.741, 16.974], [-0.362, 4.589, 17.639], [-3.484, 4.584, 18.504], [-0.284, 1.748, 18.896], [-3.492, 1.775, 19.591], [-0.426, 4.564, 20.203]]}}], "notes_on_the_results": {"notes": ["in cell 1 one or more of the contact's atoms have at least four O neighbours, as in their oxide, which the mixed layer's thickness can miss; the barrier is that of this reacted interface", "at electron barriers under 0.37 eV the Fermi level is inside r²SCAN's own conduction band, whose electrons may hold the barrier up", "in its cell the two crystals have mixed, so the interface isn't abrupt: the barrier there is that of the mixed layer found, and not of the contact's own crystal and face, and the interface energy includes the heat of that reaction, as far as this thin cell and short search let it go", "the search could add or remove atoms at the chemical potentials given, as if from a reservoir, and the interface energy includes what that gained; had the two crystals been their only source, with pure elements left over, the same cells would give −0.83 J/m², or less if those elements reacted in turn"]}, "run_times": ["structure search with the learned potential PET-MAD, 3 runs (92 to 161 atoms): 335 to 531 s each on 16 vCPUs (AMD EPYC, Intel Xeon).", "r²SCAN relaxation in our DFT code (92 atoms): 47 s on 16 vCPUs (Intel Xeon).", "r²SCAN single point in our DFT code (92 atoms): 213 s on 16 vCPUs (AMD EPYC)."]}